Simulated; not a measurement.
{"material": "amorphous Ge₄₀S₃₄Se₂₆", "family": "selector and phase-change alloys", "design": {"base": "Ge", "second": "Se", "second_percent": 26, "third": "S", "third_percent": 34, "fourth": null, "fourth_percent": 0}, "nominal_atomic_percent": {"Ge": 40.0, "S": 34.0, "Se": 26.0}, "method": "One cell of this glass, which learned potentials quenched from the melt and DFT then relaxed. One cell's values scatter about the glass's. The melts were cooled under a load, which was chosen to bring six trial glasses near their measured densities. So fast a quench leaves more disorder than a real glass has, and the composition may really crystallise or unmix. VASP then calculated the cells in r²SCAN+rVV10 at one k-point, without spin. A cell counts as relaxed if no force is over 0.15 eV/Å. A learned potential proposes how the ions follow a strain or a field, and directions in which it slides are pinned. That can leave one cell's modulus a fifth too high. The moduli are Voigt's averages, an upper bound. Neighbours are counted within 0.4 Å of the sum of their covalent radii but not across four-membered rings, and their means are over the atoms. The mean bond length averages each kind of bond's median. The formation energy is from the elements' crystals and molecules, whose runs had their own cutoff and k-meshes, with no correction. The electrons' responses are plain r²SCAN's. The spectrum is of independent electrons on a finer mesh, with the empty bands raised by HSE06's shift. Tauc's line is fitted where α is 100,000 to 400,000 per cm. The index is at 1550 nm, from that spectrum alone. The index leaves out the defects' absorption, below the Tauc gap or under 0.25 eV in r²SCAN. A nearly gapless cell's index can be a fifth from the others'.", "check_against_measurements": {"summary": "Against measurements on chalcogenide films and glasses, this method's mean error, and its root-mean-square error in a change, were: density 3% low and 4% (32 cases, and 1 with no value); Young's modulus 14% low and 20% (32 cases); index 7% high and 11% (18 cases); dielectric constant κ 4% high and 24% (8 cases, and 2 with no value); Tauc gap 22% low and 29% (27 cases). Over amorphous materials of all sorts, they were 1% high and 2% for 50 bond lengths, and 1% high and 13% for 53 coordination numbers. Between like materials the Tauc gap did no better than predicting no change. There were too few cases to judge dielectric constant κ. No formation energy or thermal conductivity was compared.", "properties": {"density": {"bar": "met", "least_change_taken_as_resolved": "10%"}, "Young's modulus": {"bar": "missed, with an error in a change of 20%, against a bar of 13% and 44% for predicting no change", "least_change_taken_as_resolved": "22%"}, "refractive index": {"bar": "missed, with an error in a change of 11%, against a bar of 3.5% and 22% for predicting no change", "least_change_taken_as_resolved": "13%"}, "mean bond length": {"bar": "missed, with an error in a change of 2.7% among films, against a bar of 2% and 22% for predicting no change", "least_change_taken_as_resolved": "4%"}, "mean coordination number": {"bar": "missed, with an error in a change of 13% (15% among films), against a bar of 10% and 69% for predicting no change", "least_change_taken_as_resolved": "17%"}}, "failed": {"Tauc gap, between like materials": "an error in a change of 29%, against a bar of 9% and 24% for predicting no change"}}, "atoms_in_the_cell": {"Ge": 40, "S": 34, "Se": 26}, "density_g_per_cm3": 3.73, "youngs_modulus_gpa": 24.636, "mean_coordination": 2.8, "mean_bond_length_angstrom": 2.342, "formation_energy_ev_per_atom": -0.22, "bulk_modulus_gpa": 16.658, "shear_modulus_gpa": 9.827, "failures": [], "structure_from_the_learned_potential": {"cubic_cell_side_angstrom": 13.791, "positions_angstrom": {"Ge": [[5.958, 9.396, 8.822], [5.217, 13.283, 3.2], [12.177, 13.62, 11.101], [4.009, 10.958, 0.951], [9.671, 2.088, 11.582], [4.854, 5.601, 4.913], [2.006, 9.904, 7.297], [10.019, 6.056, 8.32], [6.644, 11.588, 12.256], [6.566, 2.073, 10.216], [3.293, 12.03, 8.221], [6.778, 7.596, 5.66], [13.205, 7.367, 9.771], [5.862, 9.174, 12.459], [11.534, 3.156, 3.999], [10.318, 0.032, 8.079], [0.437, 10.77, 4.908], [9.941, 2.355, 9.108], [3.672, 3.872, 10.903], [2.413, 9.313, 10.498], [6.575, 3.796, 1.703], [7.721, 6.444, 10.528], [0.494, 2.769, 10.256], [8.372, 12.192, 2.328], [7.861, 13.246, 5.786], [9.671, 8.874, 11.225], [1.053, 6.597, 4.606], [9.857, 6.35, 3.999], [1.643, 12.99, 2.578], [11.923, 12.825, 3.239], [12.253, 5.516, 1.667], [13.008, 10.144, 12.001], [2.722, 4.041, 7.548], [5.256, 2.142, 7.009], [9.998, 11.339, 13.275], [10.114, 4.313, 1.15], [12.677, 4.704, 6.793], [0.98, 4.781, 13.029], [3.382, 4.825, 1.861], [11.061, 13.722, 5.62]], "S": [[5.093, 0.963, 9.02], [4.401, 4.591, 8.895], [2.574, 5.668, 11.731], [11.394, 4.087, 8.777], [2.449, 2.013, 10.918], [13.488, 12.326, 12.343], [10.232, 2.418, 2.326], [10.158, 6.588, 10.712], [2.366, 6.624, 2.65], [10.298, 4.581, 5.319], [5.512, 7.417, 3.81], [0.808, 4.427, 8.662], [2.164, 11.447, 10.177], [13.663, 10.722, 7.04], [8.261, 12.877, 7.92], [5.021, 11.101, 2.975], [5.436, 9.079, 6.67], [11.625, 7.251, 2.967], [1.623, 12.65, 4.776], [2.925, 5.897, 6.138], [1.813, 11.162, 1.313], [2.866, 2.1, 6.623], [11.257, 1.047, 12.73], [4.737, 12.408, 13.244], [5.602, 3.337, 11.846], [6.553, 5.471, 6.347], [13.218, 1.007, 9.432], [13.154, 3.82, 11.837], [10.375, 12.813, 1.503], [7.857, 0.752, 11.457], [1.64, 8.079, 8.751], [9.147, 1.14, 5.163], [10.67, 12.532, 9.925], [13.547, 6.454, 0.123]], "Se": [[4.605, 3.611, 3.641], [8.874, 3.947, 12.959], [7.981, 10.437, 0.766], [7.864, 3.426, 8.719], [8.151, 8.559, 9.007], [11.517, 9.393, 13.686], [3.434, 0.742, 2.317], [13.485, 4.058, 3.049], [8.41, 5.774, 2.143], [5.228, 5.473, 0.57], [12.152, 7.139, 7.473], [9.077, 8.125, 5.35], [5.58, 11.61, 9.275], [4.33, 8.686, 0.429], [7.67, 7.602, 12.747], [1.212, 8.877, 12.469], [5.47, 13.519, 5.632], [7.088, 0.371, 2.071], [2.038, 3.234, 0.692], [8.484, 11.326, 4.533], [13.501, 0.357, 1.941], [2.132, 9.034, 4.924], [4.623, 8.119, 10.493], [12.597, 10.502, 3.268], [12.587, 1.81, 5.608], [12.166, 9.615, 9.852]]}}, "structure_relaxed_by_dft": {"cubic_cell_side_angstrom": 13.912, "positions_angstrom": {"Ge": [[5.744, 9.286, 8.995], [5.318, 13.452, 3.283], [12.281, 13.663, 11.168], [4.056, 11.113, 1.075], [9.91, 2.319, 11.736], [4.635, 5.473, 4.99], [1.924, 10.088, 7.329], [10.065, 6.183, 8.427], [6.67, 11.721, 12.478], [6.788, 2.094, 10.325], [3.299, 12.089, 8.314], [6.486, 7.481, 5.893], [13.343, 7.408, 9.784], [5.835, 9.314, 12.665], [11.668, 3.377, 4.116], [10.493, 0.077, 8.152], [0.376, 11.055, 4.969], [10.129, 2.491, 9.233], [3.798, 3.739, 10.902], [2.293, 9.453, 10.617], [6.818, 4.087, 1.775], [7.731, 6.245, 10.968], [0.699, 2.482, 10.2], [8.518, 12.472, 2.321], [8.072, 13.356, 5.822], [9.491, 8.93, 11.328], [0.5, 6.412, 4.076], [10.119, 7.087, 4.145], [1.668, 13.19, 2.59], [12.074, 13.234, 3.125], [12.57, 5.642, 1.541], [12.999, 10.133, 12.087], [2.848, 3.873, 7.565], [5.529, 2.047, 7.057], [10.078, 11.485, 13.348], [10.251, 4.65, 1.346], [12.653, 4.939, 6.745], [1.066, 4.547, 12.954], [3.424, 4.867, 1.759], [11.273, 13.852, 5.606]], "S": [[5.443, 0.867, 9.095], [4.51, 4.528, 8.937], [2.644, 5.506, 11.708], [11.525, 4.295, 8.83], [2.675, 1.808, 10.899], [13.394, 12.309, 12.567], [10.362, 2.683, 2.454], [10.121, 6.668, 10.888], [2.284, 6.615, 2.435], [10.568, 4.929, 5.353], [5.203, 7.397, 4.033], [0.883, 4.082, 8.609], [2.184, 11.599, 10.307], [13.774, 11.091, 7.14], [8.469, 12.884, 7.936], [5.145, 11.264, 3.065], [4.933, 8.685, 7.027], [12.749, 7.498, 2.702], [1.491, 12.997, 4.799], [2.686, 5.589, 6.105], [1.863, 11.259, 1.477], [3.162, 1.896, 6.72], [11.421, 1.031, 12.794], [4.776, 12.553, 13.457], [5.684, 3.235, 11.954], [6.405, 5.262, 6.327], [13.469, 0.721, 9.468], [13.437, 3.454, 11.797], [10.471, 13.042, 1.378], [8.155, 0.869, 11.586], [1.632, 8.243, 8.803], [9.291, 1.195, 5.283], [10.771, 12.61, 9.985], [13.66, 6.219, 13.61]], "Se": [[4.538, 3.606, 3.543], [8.97, 4.051, 13.343], [8.02, 10.706, 0.797], [8.001, 3.58, 8.89], [7.838, 8.258, 9.252], [11.434, 9.387, 13.726], [3.537, 0.719, 2.297], [13.687, 4.041, 2.963], [8.589, 6.085, 2.326], [5.327, 5.587, 0.555], [12.169, 7.341, 7.528], [8.644, 8.264, 5.816], [5.627, 11.567, 9.232], [4.379, 8.837, 0.572], [7.687, 7.798, 13.009], [1.112, 8.927, 12.577], [5.653, 13.568, 5.716], [7.182, 0.505, 2.172], [2.135, 3.173, 0.635], [8.705, 11.499, 4.461], [13.752, 0.452, 1.715], [1.928, 9.245, 5.039], [4.464, 8.229, 10.829], [12.666, 10.859, 3.298], [12.701, 1.967, 5.67], [12.25, 9.641, 9.922]]}}, "run_times": ["melt and quench on a learned NEP in LAMMPS, and an anneal on PET-MAD-S 1.6, 6 runs (100 atoms): 842 to 1,342 s each on 4 vCPUs (AMD EPYC, Intel Xeon).", "r²SCAN+rVV10 relaxation in VASP, 6 runs (100 atoms): 460 to 1,731 s each on 16 vCPUs (AMD EPYC, Intel Xeon).", "r²SCAN response to a field in VASP, 4 runs (100 atoms): 2,198 to 3,121 s each on 16 vCPUs (AMD EPYC).", "r²SCAN+rVV10 force constants in VASP, 4 runs (100 atoms): 432 to 621 s each on 16 vCPUs (AMD EPYC, Intel Xeon).", "r²SCAN+rVV10 elastic constants in VASP, 6 runs (100 atoms): 660 to 1,200 s each on 16 vCPUs (AMD EPYC, Intel Xeon).", "HSE06 levels in VASP, 4 runs (100 atoms): 195 to 243 s each on 16 vCPUs (AMD EPYC, Intel Xeon).", "r²SCAN optical spectrum in VASP, 4 runs (100 atoms): 324 to 712 s each on 16 vCPUs (AMD EPYC, Intel Xeon)."]}